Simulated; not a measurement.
{"formula": "C12H18N2Zn", "space_group": "P-1", "property": "spin–orbit splittings at the band edges", "method": {"name": "r²SCAN with spin–orbit coupling", "program": "dft", "known_error": "In our tests on 11 semiconductors with no atom heavier than tellurium, r²SCAN's split-off energies were typically 5% under the measured ones (in Carrier and Wei, arXiv:cond-mat/0403409), while its gaps are usually too narrow, and its spin splittings have had only one test against measurement (Sakano et al., arXiv:1205.3005)."}, "notes": ["The bands, and so the gap, were made self-consistent with spin–orbit coupling, with no atom moved.", "The crystal has an inversion, which with time reversal keeps every level twofold, so no band's spins are split.", "Coordinates of k are in the reciprocal axes of the conventional cell.", "The remaining notes are on the crystal's structure and ground state.", "In a crystal of molecules, the gap in r²SCAN+rVV10 was typically 35 to 45% narrower than by G₀W₀ in our tests."], "structure": {"cell": {"a": 8.236, "b": 8.63, "c": 9.144, "alpha": 105.19, "beta": 103.45, "gamma": 105.27}, "sites": [["N", "2i", 0.1829, 0.0558, 0.3198], ["N", "2i", 0.1886, 0.9971, 0.5996], ["H", "2i", 0.0067, 0.5915, 0.8162], ["H", "2i", 0.0861, 0.1232, 0.1187], ["H", "2i", 0.1007, 0.5928, 0.1462], ["H", "2i", 0.0796, 0.4059, 0.503], ["H", "2i", 0.1572, 0.5867, 0.3436], ["H", "2i", 0.1468, 0.8986, 0.7834], ["H", "2i", 0.2, 0.389, 0.9849], ["H", "2i", 0.2232, -0.0018, 0.0968], ["H", "2i", 0.2156, 0.5935, 0.6676], ["H", "2i", 0.3002, 0.578, 0.9504], ["H", "2i", 0.2937, 0.4215, 0.6145], ["H", "2i", 0.3299, 0.3789, 0.2723], ["H", "2i", 0.358, 0.3948, 0.883], ["H", "2i", 0.3825, 0.7629, 0.2513], ["H", "2i", 0.449, 0.2748, 0.1697], ["H", "2i", 0.4253, 0.8002, 0.6026], ["H", "2i", 0.4955, 0.0865, 0.9452], ["H", "2i", 0.4639, 0.6206, 0.4934], ["Zn", "2i", 0.0073, 0.8723, 0.3605], ["C", "2i", 0.047, 0.5501, 0.2332], ["C", "2i", 0.099, 0.3795, 0.738], ["C", "2i", 0.1753, 0.4526, 0.6237], ["C", "2i", 0.2051, 0.1038, 0.1813], ["C", "2i", 0.2469, 0.437, 0.8972], ["C", "2i", 0.2412, 0.9782, 0.7452], ["C", "2i", 0.3281, 0.137, 0.4419], ["C", "2i", 0.3398, 0.1047, 0.5879], ["C", "2i", 0.3708, 0.2666, 0.2502], ["C", "2i", 0.4205, 0.0737, 0.8264], ["C", "2i", 0.4719, 0.2563, 0.4092], ["C", "2i", 0.4838, 0.1543, 0.7258]], "relaxed_in": "r²SCAN+rVV10", "starting_structure": "a measured one from the Crystallography Open Database"}, "values": {"r²SCAN_gap_without_the_coupling_eV": 2.59, "r²SCAN_gap_with_the_coupling_eV": 2.59, "valence_top_at": "near k = (0.29, −0.58, 0.21)", "conduction_bottom_at": "near k = (0.42, 0.29, −0.54)", "valence_spin_splitting_meV": 0, "valence_spin_splitting_coefficient_α_eV_Å": 0, "conduction_spin_splitting_meV": 0, "conduction_spin_splitting_coefficient_α_eV_Å": 0}, "ground_state": {"method": "r²SCAN+rVV10", "program": "dft", "energy_above_hull_meV_per_atom": 135, "magnetic_order": "none"}, "notes_on_the_results": {"notes": ["Without the coupling, neither edge is a threefold level that lies clear of the other bands, so no split-off energy is given.", "The remaining notes are on the crystal's structure and ground state.", "Its volume ends 5% smaller than in the measured structure from which it began. The calculation leaves out thermal and zero-point expansion."]}, "run_times": {"this_property": ["r²SCAN single point, 2 runs (66 atoms): 8 s (3×3×3 k-mesh) and 27 s (80 k-points) on 16 vCPUs.", "r²SCAN single point with band energies, 3 runs (66 atoms, 3×3×3 k-mesh): from 15 s (bands at 75 k-points) to 41 s (bands at 15 k-points) on 16 vCPUs, summing to 73 s.", "r²SCAN+SOC single point with band energies (66 atoms, 3×3×3 k-mesh, with a search for the band edges over many further k-points): 21 s on 16 vCPUs (AMD EPYC).", "Together these used 34 vCPU-minutes."]}}